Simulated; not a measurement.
{"formula": "CuMg2InSe4", "space_group": "Cm", "property": "infrared spectrum", "method": {"name": "r²SCAN+rVV10, from the harmonic vibrations at Γ and the Born charges, with the response to a field in r²SCAN", "program": "dft", "known_error": "In our tests of r²SCAN on 200 measured infrared and Raman lines of 41 crystals, half of the frequencies were within 1.6% and nine in ten within 7%, soft ones worst, but no intensity was compared with a measurement."}, "notes": ["By symmetry, the optical modes are 14A′ + 7A″, seen in both Raman and infrared spectra.", "Only a few kinds of bond are examined in naming a mode's motion, so it may also stretch others.", "The lines are at their harmonic, transverse frequencies. Stability away from Γ wasn't calculated. Intensities are areas, averaged over directions and for a mole of the formula as it's written. A relative one has the largest as 100. Brackets give the direction of the field that is absorbed. Only the main shares of the kinetic energy are given.", "The remaining notes are on the crystal's structure and ground state.", "r²SCAN+rVV10 puts Cu's and Ag's filled d levels too high, so such a compound's gap is typically 0.6 to 1.1 eV too narrow, and can close."], "caution": "Some of these results are doubtful; see the notes after them.", "values": {"infrared_active_lines": 21, "strongest_line_cm-1": null}, "structure": {"cell": {"a": 15.263, "b": 4.158, "c": 7.186, "beta": 118.16}, "sites": [["Cu", "2a", 0, 0, 0], ["Mg", "2a", 0.247, 0, 0.587], ["Mg", "2a", 0.743, 0, 0.0988], ["In", "2a", 0.4896, 0, 0.5177], ["Se", "2a", 0.1809, 0, 0.194], ["Se", "2a", 0.4372, 0, 0.809], ["Se", "2a", 0.6842, 0, 0.6994], ["Se", "2a", 0.9367, 0, 0.2609]], "relaxed_in": "r²SCAN+rVV10", "starting_structure": "a calculated one, made by putting other elements into a structure from the Materials Project or the Crystallography Open Database and relaxing it with the learned potential PET-OMat"}, "ground_state": {"method": "r²SCAN+rVV10", "program": "dft", "energy_above_hull_meV_per_atom": 45, "magnetic_order": "none"}, "notes_on_the_results": {"notes": ["In r²SCAN+rVV10 the least direct gap is only 0.25 eV, under our limit of 0.3 eV, below which the response to a field may not be converged. So the spectrum's numbers are only as calculated, and none but the number of lines counts as a value.", "The Born charges, as means over directions and each element's atoms, are 1.06 for Cu, 1.90 for Mg, 2.77 for In and −1.91 for Se. A line's dipole needn't follow from the mean Born charges, since their principal values run from −2.75 to −1.17 for Se.", "The highest longitudinal wave lies at 329 cm⁻¹."]}, "run_times": {"this_property": ["r²SCAN+rVV10 finite-difference Γ-point phonons with their ground state (8 atoms, 192 k-points): 3.5 min on 16 vCPUs (AMD EPYC).", "r²SCAN DFPT permittivity and Born charges with their ground state (8 atoms, 192 k-points, 1,125-point k-mesh for the density and further k-points of its own for the field's response): 1.9 min on 16 vCPUs (AMD EPYC).", "Together these used 87 vCPU-minutes."]}}